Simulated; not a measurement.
{"formula": "PtSi", "space_group": "Pnma", "property": "electric field gradients and quadrupole couplings", "method": {"name": "r²SCAN", "program": "dft", "known_error": "In our tests on 74 crystals, 83 quadrupole couplings of various elements lay typically 10% from the measured ones, and within 25% four times in five, though small ones can be far off."}, "notes": ["The gradients are for atoms at rest. Vzz is the tensor's principal value of largest size.", "Spin–orbit coupling is left out, which can move the gradients at and beside Pt. In our tests it moved some heavy elements' by next to nothing, and Bi's in Bi₂Se₃ by over half."], "caution": "Some of these results are doubtful; see the notes after them.", "values": {"sites": {"Pt": {"Vzz_1e21_V_per_m2": null}, "Si": {"Vzz_1e21_V_per_m2": -2.99, "asymmetry": 0.89, "Vzz_axis": "towards a neighbouring Pt"}}}, "structure": {"cell": {"a": 5.614, "b": 3.609, "c": 5.955}, "sites": [["Pt", "4c", 0.0065, 0.25, 0.194], ["Si", "4c", 0.3219, 0.25, 0.9176]], "relaxed_in": "r²SCAN", "starting_structure": "a measured one from the Crystallography Open Database"}, "ground_state": {"method": "r²SCAN", "program": "dft", "energy_above_hull_meV_per_atom": 0, "magnetic_order": "none"}, "notes_on_the_results": {"notes": ["In 10²¹ V/m², Vzz comes out as −4.92 (asymmetry 0.89) at Pt. That isn't given as a value, since it's what is left of large parts that cancel, on which our codes have disagreed.", "By Löwdin's projections, Si's p orbital along the axis of Vzz holds 1.01 electrons, and the two across it 0.91 each on average. These counts move charge from anions to cations, so they compare only between sites with like neighbours, and to about 0.03 electron. So small an imbalance says little about the gradient.", "Where the asymmetry is near 1, Vzz's sign and axis say little."]}, "run_times": {"this_property": ["r²SCAN single point with electric field gradients, 2 runs (8 atoms): 13 s (1,584 k-points) and 18 s (3,200 k-points) on 16 vCPUs.", "r²SCAN single point (8 atoms, 756 k-points): 37 s on 4 vCPUs (AMD EPYC).", "Together these used 11 vCPU-minutes."]}}